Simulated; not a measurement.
{"material": "Cu(001) on RuO₂(110) (rutile structure)", "family": "metal films on metallic oxides", "design": {"metal": "Cu(001)", "substrate": "RuO2(110)"}, "interface": "Cu(001) on RuO₂(110) (rutile structure)", "metal_structure": "fcc", "model": "A clean film on a clean face, at 0 K. It is strained to a common cell with at least six of its atoms to a layer, and never to a smaller one or a multiple of that, even where the two lattices match, so it usually meets the face at many different sites. The work of adhesion is the work to part them, or twice the metal's surface energy if that is less. The contact angle follows from it by the Young–Dupré equation.", "method": "r²SCAN+rVV10 with PAW at 450 eV, in the DFT code. The learned potential PET-MAD searched for the face's reconstruction and the film's placing, and DFT relaxed the lowest that it found, with the ceramic's lower half held and the film's outer layers rigid. There is no dipole correction. Each material's crystal and surface energy, and an insulator's band edges, were calculated once beforehand, and aren't among this design's timed runs.", "check_against_measurements": {"summary": "No measurement of wetting was found for these crystals, so the values are unchecked. On insulating oxides and halides, the same method's changes were 0.73 J/m² off, against 0.84 for predicting none.", "properties": {}}, "caution": "Some of these results are doubtful; see the notes after them.", "work_of_adhesion_J_per_m2": 2.18, "work_to_part_J_per_m2": 2.18, "work_to_part_before_sides_relax_J_per_m2": 2.8, "work_to_part_by_PET_MAD_J_per_m2": 1.64, "given_back_as_sides_relax_J_per_m2": {"film": 0.16, "ceramic": 0.46}, "contact_angle_degrees": 86, "metal_surface_energy_J_per_m2": 2.02, "ceramic_surface_energy_mean_of_both_faces_J_per_m2": 1.71, "first_layer_above_highest_ceramic_atom_angstrom": 1.36, "first_layer_to_nearest_ceramic_atom": {"Cu–O": {"least_angstrom": 1.88, "mean_angstrom": 2.23, "film_atoms": 13, "film_atoms_near_the_least": 9, "near_means_within_angstrom": 0.35}, "Cu–Ru": {"least_angstrom": 2.69, "mean_angstrom": 2.92, "film_atoms": 13, "film_atoms_near_the_least": 9, "near_means_within_angstrom": 0.35}}, "in_the_top_angstrom_of_a_cell_of_the_bare_face": "1 O", "area_angstrom2": 78.4, "film_principal_strains": [-0.0159, -0.033], "angle_as_laid_between_film_shortest_in_plane_bond_and_face_shortest_repeat_degrees": 11.5, "k_mesh": [3, 3, 1], "crystals": ["RuO₂ is indexed in P42/mnm, with a = 4.467 Å, c = 3.104 Å, as DFT relaxed it. It started from the Crystallography Open Database's entry 9007541, which PET-MAD relaxed first."], "structure_relaxed_by_PET_MAD": {"cell_angstrom": [[-6.317, 6.208, 0.0], [-6.317, -6.208, 0.0], [0.0, 0.0, 26.661]], "elements": ["O", "O", "O", "O", "Ru", "Ru", "Ru", "Ru", "Ru", "Ru", "Ru", "Ru", "O", "O", "O", "O", "O", "O", "O", "O", "O", "O", "O", "O", "O", "O", "O", "O", "Ru", "Ru", "Ru", "Ru", "Ru", "Ru", "Ru", "Ru", "O", "O", "O", "O", "O", "O", "O", "O", "O", "O", "O", "O", "O", "O", "O", "O", "Ru", "Ru", "Ru", "Ru", "Ru", "Ru", "Ru", "Ru", "O", "O", "O", "O", "O", "O", "O", "O", "O", "O", "O", "O", "Cu", "Cu", "Cu", "Cu", "Cu", "Cu", "Cu", "Cu", "Cu", "Cu", "Cu", "Cu", "Cu", "Cu", "Cu", "Cu", "Cu", "Cu", "Cu", "Cu", "Cu", "Cu", "Cu", "Cu", "Cu", "Cu", "Cu", "Cu", "Cu", "Cu", "Cu", "Cu", "Cu", "Cu", "Cu", "Cu", "Cu", "Cu", "Cu", "Cu", "Cu", "Cu", "Cu", "Cu", "Cu", "Cu", "Cu", "Cu", "Cu", "Cu", "Cu", "Cu"], "positions_angstrom": [[-3.16, 3.102, 5.5], [-3.16, -0.001, 5.5], [-9.477, -0.001, 5.5], [-9.477, 3.102, 5.5], [-6.318, -3.105, 6.749], [-6.318, 6.206, 6.749], [-6.318, -0.002, 6.749], [-6.318, 3.102, 6.749], [-9.477, -1.553, 6.582], [-3.16, 1.551, 6.582], [-9.477, 1.551, 6.582], [-3.16, -1.553, 6.582], [-5.114, 4.654, 6.62], [-5.114, 1.55, 6.62], [-5.114, -4.657, 6.62], [-5.114, -1.553, 6.62], [-7.522, -1.554, 6.62], [-7.522, -4.658, 6.62], [-7.522, 1.55, 6.62], [-7.522, 4.654, 6.62], [-3.159, 3.103, 7.896], [-3.159, -0.001, 7.896], [-9.477, -0.001, 7.896], [-3.159, -3.104, 7.896], [-6.317, -3.104, 8.608], [-0.0, -0.0, 8.608], [-6.317, -0.0, 8.608], [-6.317, 3.104, 8.608], [-3.159, 3.104, 9.824], [-3.159, -0.0, 9.824], [-9.476, -0.0, 9.824], [-3.159, -3.104, 9.824], [-6.317, -1.552, 9.824], [-6.317, -4.656, 9.824], [-6.317, 1.552, 9.824], [-6.317, 4.656, 9.824], [-8.246, -1.552, 9.824], [-1.929, 1.552, 9.824], [-8.246, 1.552, 9.824], [-1.929, -1.552, 9.824], [-10.705, -1.552, 9.824], [-4.388, 1.552, 9.824], [-10.705, 1.552, 9.824], [-4.388, -1.552, 9.824], [-6.299, -3.099, 11.08], [0.0, 0.0, 11.101], [-6.319, 0.0, 11.061], [-6.335, 3.1, 11.082], [-3.157, 3.102, 11.73], [-3.143, -0.022, 11.754], [-9.484, 0.017, 11.754], [-3.155, -3.106, 11.775], [-6.346, -3.081, 13.051], [-0.001, -0.002, 13.082], [-6.316, -0.003, 12.998], [-6.29, 3.078, 13.056], [-9.483, -1.557, 12.919], [-3.155, 1.552, 12.918], [-9.47, 1.546, 12.979], [-3.166, -1.552, 12.98], [-5.093, 4.638, 13.018], [-5.078, 1.528, 12.999], [-5.105, -4.636, 13.16], [-5.1, -1.537, 13.052], [-7.561, -1.533, 13.004], [-7.546, -4.64, 13.02], [-7.537, 1.532, 13.063], [-7.533, 4.633, 13.17], [-3.173, 3.1, 14.234], [-3.028, 0.069, 14.253], [-9.62, -0.071, 14.251], [-9.481, 3.101, 14.262], [-15.62, -4.334, 15.79], [-18.241, -4.622, 15.336], [-11.148, -0.699, 15.541], [-13.384, -1.593, 15.347], [-16.018, -1.903, 15.793], [-18.471, -2.286, 15.657], [-20.769, -2.994, 15.612], [-14.154, 0.694, 15.551], [-16.678, 0.496, 15.798], [-18.973, -0.006, 15.777], [-14.95, -6.73, 15.808], [-17.185, 2.978, 15.594], [-13.165, -3.934, 15.658], [-14.119, -5.27, 17.576], [-16.57, -5.735, 17.554], [-9.756, -1.929, 17.504], [-12.174, -2.35, 17.446], [-14.562, -2.872, 17.524], [-17.071, -3.359, 17.522], [-19.453, -3.889, 17.445], [-12.653, -0.016, 17.408], [-15.056, -0.495, 17.547], [-17.508, -0.958, 17.575], [-19.942, -1.505, 17.546], [-15.558, 1.907, 17.507], [-18.001, 1.481, 17.542], [-15.572, -4.309, 19.38], [-18.001, -4.786, 19.38], [-11.198, -0.966, 19.38], [-13.628, -1.444, 19.38], [-16.058, -1.922, 19.38], [-18.487, -2.399, 19.38], [-20.917, -2.876, 19.38], [-14.114, 0.944, 19.38], [-16.543, 0.466, 19.38], [-18.973, -0.012, 19.38], [-15.086, -6.697, 19.38], [-17.029, 2.854, 19.38], [-13.142, -3.832, 19.38], [-14.114, -5.264, 21.161], [-16.543, -5.742, 21.161], [-9.74, -1.922, 21.161], [-12.17, -2.399, 21.161], [-14.6, -2.876, 21.161], [-17.029, -3.354, 21.161], [-19.459, -3.832, 21.161], [-12.656, -0.012, 21.161], [-15.086, -0.489, 21.161], [-17.515, -0.966, 21.161], [-19.945, -1.444, 21.161], [-15.572, 1.898, 21.161], [-18.001, 1.421, 21.161]]}, "structure_relaxed_by_DFT": {"cell_angstrom": [[-6.317, 6.208, 0.0], [-6.317, -6.208, 0.0], [0.0, 0.0, 26.661]], "elements": ["O", "O", "O", "O", "Ru", "Ru", "Ru", "Ru", "Ru", "Ru", "Ru", "Ru", "O", "O", "O", "O", "O", "O", "O", "O", "O", "O", "O", "O", "O", "O", "O", "O", "Ru", "Ru", "Ru", "Ru", "Ru", "Ru", "Ru", "Ru", "O", "O", "O", "O", "O", "O", "O", "O", "O", "O", "O", "O", "O", "O", "O", "O", "Ru", "Ru", "Ru", "Ru", "Ru", "Ru", "Ru", "Ru", "O", "O", "O", "O", "O", "O", "O", "O", "O", "O", "O", "O", "Cu", "Cu", "Cu", "Cu", "Cu", "Cu", "Cu", "Cu", "Cu", "Cu", "Cu", "Cu", "Cu", "Cu", "Cu", "Cu", "Cu", "Cu", "Cu", "Cu", "Cu", "Cu", "Cu", "Cu", "Cu", "Cu", "Cu", "Cu", "Cu", "Cu", "Cu", "Cu", "Cu", "Cu", "Cu", "Cu", "Cu", "Cu", "Cu", "Cu", "Cu", "Cu", "Cu", "Cu", "Cu", "Cu", "Cu", "Cu", "Cu", "Cu", "Cu", "Cu"], "positions_angstrom": [[-3.16, 3.102, 5.5], [-3.16, -0.001, 5.5], [-9.477, -0.001, 5.5], [-9.477, 3.102, 5.5], [-6.318, -3.105, 6.749], [-6.318, 6.206, 6.749], [-6.318, -0.002, 6.749], [-6.318, 3.102, 6.749], [-9.477, -1.553, 6.582], [-3.16, 1.551, 6.582], [-9.477, 1.551, 6.582], [-3.16, -1.553, 6.582], [-5.114, 4.654, 6.62], [-5.114, 1.55, 6.62], [-5.114, -4.657, 6.62], [-5.114, -1.553, 6.62], [-7.522, -1.554, 6.62], [-7.522, -4.658, 6.62], [-7.522, 1.55, 6.62], [-7.522, 4.654, 6.62], [-3.159, 3.103, 7.896], [-3.159, -0.001, 7.896], [-9.477, -0.001, 7.896], [-3.159, -3.104, 7.896], [-6.317, -3.104, 8.608], [-0.0, -0.0, 8.608], [-6.317, -0.0, 8.608], [-6.317, 3.104, 8.608], [-3.159, 3.104, 9.824], [-3.159, 0.0, 9.824], [-9.476, 0.0, 9.824], [-3.159, -3.104, 9.824], [-6.317, -1.552, 9.824], [-6.317, -4.656, 9.824], [-6.317, 1.552, 9.824], [-6.317, 4.656, 9.824], [-8.246, -1.552, 9.824], [-1.929, 1.552, 9.824], [-8.246, 1.552, 9.824], [-1.929, -1.552, 9.824], [-10.705, -1.552, 9.824], [-4.388, 1.552, 9.824], [-10.705, 1.552, 9.824], [-4.388, -1.552, 9.824], [-6.316, -3.097, 11.059], [-0.001, -0.0, 11.075], [-6.318, -0.001, 11.049], [-6.322, 3.097, 11.059], [-3.161, 3.103, 11.702], [-3.142, -0.018, 11.721], [-9.498, 0.016, 11.721], [-3.161, -3.104, 11.743], [-6.341, -3.074, 13.019], [-0.004, 0.0, 13.044], [-6.321, 0.0, 13.007], [-6.301, 3.074, 13.019], [-9.489, -1.558, 12.894], [-3.154, 1.556, 12.894], [-9.485, 1.544, 12.94], [-3.161, -1.547, 12.941], [-5.097, 4.635, 13.0], [-5.074, 1.531, 12.98], [-5.107, -4.632, 13.135], [-5.085, -1.534, 13.029], [-7.57, -1.532, 12.984], [-7.547, -4.635, 13.002], [-7.559, 1.533, 13.033], [-7.537, 4.632, 13.146], [-3.169, 3.101, 14.179], [-3.019, 0.068, 14.21], [-9.636, -0.07, 14.21], [-9.479, 3.102, 14.217], [-15.599, -4.327, 15.729], [-18.24, -4.638, 15.338], [-11.137, -0.704, 15.453], [-13.376, -1.587, 15.317], [-16.028, -1.9, 15.73], [-18.473, -2.3, 15.605], [-20.775, -2.994, 15.552], [-14.165, 0.689, 15.459], [-16.683, 0.49, 15.722], [-18.971, -0.01, 15.695], [-14.943, -6.718, 15.73], [-17.162, 2.98, 15.545], [-13.148, -3.928, 15.597], [-14.116, -5.268, 17.494], [-16.567, -5.739, 17.464], [-9.748, -1.926, 17.415], [-12.168, -2.353, 17.375], [-14.56, -2.866, 17.442], [-17.063, -3.361, 17.444], [-19.459, -3.872, 17.382], [-12.653, -0.009, 17.302], [-15.057, -0.488, 17.464], [-17.507, -0.956, 17.494], [-19.941, -1.49, 17.471], [-15.561, 1.906, 17.413], [-18.001, 1.473, 17.467], [-15.569, -4.307, 19.286], [-17.999, -4.784, 19.286], [-11.195, -0.964, 19.286], [-13.625, -1.442, 19.286], [-16.055, -1.919, 19.286], [-18.485, -2.397, 19.286], [-20.914, -2.874, 19.286], [-14.111, 0.946, 19.286], [-16.541, 0.468, 19.286], [-18.97, -0.009, 19.286], [-15.083, -6.694, 19.286], [-17.027, 2.856, 19.286], [-13.139, -3.829, 19.286], [-14.111, -5.262, 21.066], [-16.541, -5.739, 21.066], [-9.738, -1.919, 21.066], [-12.167, -2.397, 21.066], [-14.597, -2.874, 21.066], [-17.027, -3.352, 21.066], [-19.456, -3.829, 21.066], [-12.653, -0.009, 21.066], [-15.083, -0.487, 21.066], [-17.513, -0.964, 21.066], [-19.942, -1.442, 21.066], [-15.569, 1.901, 21.066], [-17.999, 1.423, 21.066]]}, "notes_on_the_results": {"known_limit": "There is no Hubbard U, and no spin unless the metal is a magnet, so the oxide's metal ions at the cut face may be poorly described. "}, "run_times": ["search of a film's placings with PET-MAD (124 atoms): 133 s on 16 vCPUs (AMD EPYC).", "r²SCAN+rVV10 relaxation of a slab, 5 runs (52 to 124 atoms): 44 to 372 s each on 16 vCPUs (AMD EPYC)."]}